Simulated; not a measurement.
{"step": "Rh(C2H4)(CO)2* → Rh(CO)2* + C2H4*", "face": "RhAl(110)", "about": "Part of a network of reactions for the thermal atomic layer deposition of RhAl on itself. The slab was cut from the crystal at rev-vdW-DF2's lattice (a = 2.990 Å), and is 6.4 Å thick, with its lowest 50% of atoms held and Al and Rh outermost. In rev-vdW-DF2 it had the lowest surface energy of 8 endings of 5 low-index faces that aren't polar, each in its smallest cell, at chemical potentials midway between those of the film's equilibria with its two neighbouring solids. In rev-vdW-DF2's tests of this slab with Cl, CO and an adatom, a finer k-mesh than the energies' moved an energy of adsorption by up to 0.04 eV (2.3%), a wider cell (where the site was the same) by 0.009 eV (0.5%), and more held layers by 0.06 eV (3.7%), where the percentages are of those energies' mean size.", "method": "Plane-wave PAW DFT in our DFT code. rev-vdW-DF2 made the structures and vibrations, from starts that learned potentials proposed, and r²SCAN+rVV10, optB88-vdW and RPBE are single points on those structures. optB88-vdW is close kin to rev-vdW-DF2, so their agreement shows little, and RPBE has no dispersion, so it binds large fragments too weakly. A star marks what is adsorbed. Each fragment is alone in its cell on a clean face, where a film that grows is crowded and rough. Energies are electronic, with no zero-point energy unless they say so. The slab is Al32Rh32, with its lowest 32 atoms held, in a cell of 1.01 nm² by 25 Å, with a dipole correction. Its k-mesh is 2×2 shifted for structures and 3×3 for energies, which are extrapolated from a Gaussian smearing of 0.2 eV. Each energy had a search for lower electronic states. rev-vdW-DF2's also tested for a magnet, and the other methods have spin only where it found one. Wavenumbers are with the slab held still, so by the reduced mass the stretch of a bond to one of its atoms is too low, by up to about half where that atom is much the lighter. Reactants and products are each at their lowest found, and apart, from runs that aren't among those timed here. Atoms count as bonded within 1.22 times the sum of their covalent radii plus 0.1 Å, and hollows of different stacking aren't told apart.", "search": "The learned potential PET-MAD began 32 scans, and refined the lowest, which it also tried at 24 other places. Another learned potential climbed from 32 copies of the lowest tops. DFT tried 3 of the lowest paths, and a lower one may exist. Moves between sites and conformers are taken to be faster than the step. One calculator jumped between all these structures, which is the likely cause of any warning on its trajectory's energy.", "known_errors": ["Against 15 barriers of small molecules on Ru, Rh, Ir and NiAl, derived from measurements (three are those of functionals that match molecular beams, one of them RPBE), the mean absolute error was 0.41 eV (46% of the mean size) in rev-vdW-DF2, 0.50 (55%) in r²SCAN+rVV10, 0.35 (39%) in optB88-vdW and 0.16 (18%) in RPBE. On average rev-vdW-DF2 put the 7 from the gas 0.56 eV (77%) too low, the 5 splittings on the surface 0.29 eV (31%) too low and the 3 recombinations 0.28 eV (22%) too high. In rev-vdW-DF2, 29 differences between them of over 0.2 eV (0.87 on average) were 58% off, and 86% had the right sign. So rev-vdW-DF2 missed our pass mark (0.2 eV and 25%, with differences under 50% off and 85% right in sign). RPBE met it. Trends between faces are barely tested. No measured case had a halogen, a precursor or a large ligand, or was on Mo or a silicide.", "In all 26 whole reactions that were checked against tabulated enthalpies (of metal halides, carbonyls and RuO₄), all four methods put the way from the gaseous precursor to the film too far uphill, by a mean 1.6 to 1.9 eV a molecule (47% to 57% of the mean size). Their spread doesn't show this error, and how it's shared among the steps is unknown.", "A random 162 steps were searched again on PET-MAD alone, about three times as hard and from another seed. In rev-vdW-DF2 its top was over 0.1 eV lower (about 14% of a typical barrier) in 24, and that much higher in 11. Only 10 of the lower ones were converged saddles that lead to the products, and those were at most 0.5 eV lower.", "As a test of the program alone, VASP made r²SCAN+rVV10 single points on the same structures for 1099 steps of smaller fragments without spin. Its barriers differed from our DFT code's by a mean 0.004 eV (0.6% of their mean size), and by at most 0.03."], "outcome": "The top is a saddle that was converged on DFT's forces, with a negative curvature along its mode. DFT relaxations from its two sides gave the structures before and after it. Those could stop at 0.05 eV/Å, so either may be a shelf and no true minimum.", "top_above_the_reactants_eV": {"rev-vdW-DF2": 0.65, "r²SCAN+rVV10": 0.67, "optB88-vdW": 0.58, "RPBE": 0.56, "range": "0.11 eV, 18% of their mean size (0.09 eV without RPBE)"}, "reaction_energy_eV": {"rev-vdW-DF2": -0.14, "r²SCAN+rVV10": -0.19, "optB88-vdW": -0.07, "RPBE": -0.1, "range": "0.12 eV, 96% of their mean size (0.12 eV without RPBE)", "signs": "agree"}, "rates": {"about": "By transition-state theory, at kT/h over the highest in free energy of the top and the two sides, with no tunnelling, diffusion or count of equivalent paths. Where two fragments meet, a constant is per site, and is to be multiplied by both coverages. The adsorbate's atoms vibrate harmonically on a rigid slab, with imaginary modes and those under 50 cm⁻¹ raised to that, which understates the entropy of what is loosely bound.", "°C": [200, 300, 400], "forward": {"rev-vdW-DF2_zero_point_change_to_the_top_eV": -0.07, "rev-vdW-DF2_prefactor_over_the_top_at_300_°C_per_s": "5.7e+13", "log10_rate_constant_per_s": {"rev-vdW-DF2": [7.5, 8.7, 9.5], "r²SCAN+rVV10": [7.3, 8.5, 9.4], "optB88-vdW": [8.2, 9.3, 10.0], "RPBE": [8.5, 9.5, 10.2], "range": [1.2, 1.0, 0.8], "range_without_RPBE": [0.9, 0.8, 0.6]}}, "backward": {"rev-vdW-DF2_zero_point_change_to_the_top_eV": -0.04, "rev-vdW-DF2_prefactor_over_the_top_at_300_°C_per_s": "2.3e+13", "log10_rate_constant_per_s": {"rev-vdW-DF2": [5.3, 6.8, 7.8], "r²SCAN+rVV10": [4.6, 6.2, 7.3], "optB88-vdW": [6.7, 7.9, 8.8], "RPBE": [6.7, 8.0, 8.8], "range": [2.1, 1.8, 1.5], "range_without_RPBE": [2.1, 1.7, 1.5]}}}, "in_rev-vdW-DF2": {"apart": {"Rh(C2H4)(CO)2*": "Rh to 2 Al and 2 Rh; C to 1 Rh (×2)", "Rh(CO)2*": "Rh to 2 Al and 2 Rh; C to 1 Rh (×2)", "C2H4*": "C to 1 Rh (×2)"}, "along_the_path": {"before": {"eV_against_the_top_on_the_structures_mesh": -0.64, "parting_Rh1–C2_Å": 2.26, "bonded": "Rh to 2 Al and 2 Rh; C to 1 Rh (×2)"}, "top": {"eV_against_the_top_on_the_structures_mesh": 0.0, "parting_Rh1–C2_Å": 3.15, "bonded": "Rh to 2 Al and 2 Rh; C to 1 Rh (×2)"}, "after": {"eV_against_the_top_on_the_structures_mesh": -0.73, "parting_Rh1–C2_Å": 3.78, "bonded": "Rh to 2 Al and 2 Rh; C to 1 Rh (×4)"}}, "at_the_top": {"bonds_to_the_slab_Å": {"Rh1–Al(s)": [2.38, 2.4], "Rh1–Rh(s)": [2.76, 2.76], "C8–Rh(s)": [2.04], "C10–Rh(s)": [2.02]}, "own_bonds_Å": {"C2–C5": 1.34, "Rh1–C8": 2.03, "C8–O9": 1.18, "Rh1–C10": 2.05, "C10–O11": 1.18}, "bader_charge_e": -1.17, "bader_charges_e": {"Rh1": -0.6, "C2": -0.06, "C5": -0.05, "C8": 0.8, "O9": -1.09, "C10": 0.8, "O11": -1.1}, "work_function_eV": {"clean": 5.05, "with_it": 5.13}, "d_band_centre_of_the_bonded_atoms_when_clean_eV": -1.61, "largest_move_of_a_slab_atom_Å": 0.17, "wavenumbers_cm-1": "34i 43 45 72 81 97 106 117 142 160 196 206 211 265 370 382 395 430 462 804 918 935 1004 1194 1321 1414 1597 1814 1837 2984 3041 3091 3128", "structure_Å": "Rh1 0.00 0.00 1.67; C2 -1.98 -1.85 3.28; H3 -1.57 -2.85 3.11; H4 -1.26 -1.09 3.63; C5 -3.28 -1.57 3.15; H6 -3.68 -0.58 3.34; H7 -4.00 -2.35 2.88; C8 1.64 -1.15 2.01; O9 2.16 -1.48 3.01; C10 -1.57 1.29 1.98; O11 -1.99 1.72 2.98; Al(s) 0.95 1.31 -0.10; Al(s) -0.88 -1.29 -0.13; Rh(s) 1.79 -1.24 -0.03; Rh(s) -1.74 1.28 -0.04"}}, "run_times": ["a search for a fragment's poses with the learned potential PET-MAD (75 atoms): 584 s on 16 vCPUs (AMD EPYC).", "a search for a step's saddles with the learned potential PET-MAD (75 atoms): 2,444 s on 16 vCPUs (Intel Xeon).", "rev-vdW-DF2 search for a saddle and its ends in our DFT code, with the learned potential PET-MAD choosing the steps, 2 runs (75 atoms): 259 to 837 s each on 16 vCPUs (AMD EPYC).", "rev-vdW-DF2 relaxation of a slab in our DFT code (64 atoms): 21 s on 16 vCPUs (AMD EPYC).", "rev-vdW-DF2 single point on a slab in our DFT code, with a search for lower electronic states, 3 runs (64 to 75 atoms): 12 to 507 s each on 16 vCPUs (AMD EPYC, Intel Xeon).", "r²SCAN+rVV10 single point on a slab in our DFT code, with a search for lower electronic states, 2 runs (64 to 75 atoms): 72 to 195 s each on 16 vCPUs (AMD EPYC).", "optB88-vdW single point on a slab in our DFT code, with a search for lower electronic states, 2 runs (64 to 75 atoms): 21 to 102 s each on 16 vCPUs (AMD EPYC, Intel Xeon).", "RPBE single point on a slab in our DFT code, with a search for lower electronic states, 2 runs (64 to 75 atoms): 18 to 25 s each on 16 vCPUs (AMD EPYC).", "searches for saddles and their ends with a learned potential, and not DFT (75 atoms): 31 s on one shared H100.", "rev-vdW-DF2 force constants of an adsorbate by finite differences in our DFT code, 2 runs (75 atoms): 478 to 2,609 s each on 16 vCPUs (AMD EPYC, Intel Xeon)."]}